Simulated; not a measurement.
{"formula": "Ba5GaBr5", "space_group": "C2/m", "property": "optical response and colour of a metal", "method": {"name": "r²SCAN+rVV10", "program": "dft", "known_error": "In our tests on 21 metals, its reflectance near 633 nm missed the measured one by 4 percentage points in the median, but by 19 to 28 in copper, TiN and AuAl₂, and in an earlier test by 38 in VN."}, "notes": ["The spectrum is that of independent particles, without local fields or spin–orbit coupling. The free electrons' damping isn't calculated, but taken as 0.1 eV. The transitions between bands are smeared by 0.1 eV, and their lifetimes, which would smooth peaks and dips, are left out.", "A reflectance is a flat surface's at normal incidence, and the colour is that of its mirror reflection in daylight. They and ε are means over polarisations. The film is free-standing and has that mean ε, and the sunlight is AM1.5G. The sphere is far smaller than the wavelength, and a value for a range is a mean over photon energy."], "caution": "Some of these results are doubtful; see the notes after them.", "values": {"unscreened_plasma_energy_of_free_electrons_eV": null, "polarisation_of_plasmon_and_onset": "none, as they are those of the mean ε", "lowest_plasmon_eV": null, "interband_onset_eV": null, "reflectance_percent": {"450 nm": 13, "550 nm": 16, "633 nm": 19, "650 nm": 20}, "permittivity_at_633_nm": {"ε1": 2.0, "ε2": 3.7}, "interband_ε2": {"0.5 eV": 11, "0.75 eV": 8.4, "1 eV": 6.8, "1.25 eV": 5.9, "1.5 eV": 4.8, "2 eV": 3.5, "3 eV": 1.9, "5 eV": 1.8}, "colour_CIELAB": {"L*": 48, "a*": 2, "b*": 8, "C*": 8}, "sunlight_absorbed_by_an_opaque_piece_percent": 78, "daylight_through_a_10_nm_film_percent": 72, "width_of_hyperbolic_range_eV": 0.0, "absorption_of_a_small_sphere_in_water_um2_per_um3": {"400 to 700 nm": 18, "700 to 1350 nm": 12}, "mean_interband_ε2_from_800_to_2500_nm": 7.1}, "structure": {"cell": {"a": 15.079, "b": 6.621, "c": 9.544, "beta": 108.67}, "sites": [["Ba", "2a", 0, 0, 0], ["Ba", "4i", 0.3434, 0, 0.6787], ["Ba", "4i", 0.3437, 0, 0.1642], ["Ga", "2b", 0, 0.5, 0], ["Br", "2d", 0, 0.5, 0.5], ["Br", "4i", 0.1725, 0, 0.8342], ["Br", "4i", 0.1787, 0, 0.3392]], "relaxed_in": "r²SCAN+rVV10", "starting_structure": "a calculated one from the Alexandria database"}, "ground_state": {"method": "r²SCAN+rVV10", "program": "dft", "energy_above_hull_meV_per_atom": 45, "magnetic_order": "none"}, "notes_on_the_results": {"notes": ["In this method it is a semimetal, whose few free carriers depend on how the Fermi level is smeared. Their plasma energy comes out about 0.8 eV, which is too rough to count as a value, and the plasmon gets none either.", "Up to 8 eV, the mean ε₂ of the transitions between bands has a local peak of 2.1 at 4.2 eV. It is already over 1 at 0.3 eV, the lowest energy that is looked at, so no onset is given.", "At 633 nm, depending on the polarisation, the reflectance runs from 17 to 22%, a contrast of 4 points by the unrounded values.", "Between 0.5 and 5 eV, a small sphere of it in water absorbs with its most prominent peak at 4.36 eV, where its cross-section for each volume is 24 μm² per μm³ and ε is 2.3 + 2.4i. The sphere's plasmon needs ε₁ near −3.5 and a small ε₂."]}, "run_times": {"this_property": ["r²SCAN+rVV10 single point with independent-particle optics (11 atoms, 135 k-points, 193 bands, k·p interpolation between the k-points): 97 s on 16 vCPUs (Intel Xeon)."]}}